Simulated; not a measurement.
{"formula": "RbF", "space_group": "Fm-3m", "property": "an insulator's quasiparticle gap, with spin–orbit coupling", "method": {"name": "G₀W₀ with spin–orbit coupling, starting from the crystal as relaxed in r²SCAN", "program": "dft", "run_in": "G₀W₀ with spin–orbit coupling", "as_run": ["G₀W₀ from r²SCAN, by the DFT code, on the structure that r²SCAN relaxed in the DFT code, with the screening's full dependence on frequency and without phonons. Each band edge is then moved as spin–orbit coupling moves it in r²SCAN."], "by_quantity": ["band gap, least direct gap: G₀W₀ from r²SCAN, plus r²SCAN's shift by spin–orbit coupling"], "in_general": "One step of many-body perturbation theory corrects the band edges, usually r²SCAN's. With elements beyond Ni, each then moves as spin–orbit coupling moves it in r²SCAN. Excitons and phonons are left out. On 23 heavy-atom crystals it missed measured gaps by 0.2 eV on average and 0.9 at worst, mostly too wide. Beyond those, CsF's was 0.8 too narrow. Copper's filled d levels make gaps about 1 eV too narrow, probably partly because our basis is incomplete. The DFT code calculates the quasiparticle levels, and r²SCAN's with and without the coupling. Our own scripts extrapolate the first in plane waves and k-points, interpolate them onto the crystal's denser bands, and add the coupling's effect.", "caveats": ["Leaving out phonons usually makes such a gap too wide, but G₀W₀ itself can fall short here, and the two errors then partly cancel: against measured gaps with the phonons' narrowing removed, G₀W₀ from r²SCAN was 0.3 eV too narrow in MgO and 0.9 in LiF.", "No parameter was fitted to measurement, but r²SCAN is G₀W₀'s usual start here because it came nearest to measured gaps in tests, which may have included this crystal."]}, "notes": ["G₀W₀ from r²SCAN, by the DFT code, on the structure that r²SCAN relaxed in the DFT code, with the screening's full dependence on frequency and without phonons. Each band edge is then moved as spin–orbit coupling moves it in r²SCAN.", "Leaving out phonons usually makes such a gap too wide, but G₀W₀ itself can fall short here, and the two errors then partly cancel: against measured gaps with the phonons' narrowing removed, G₀W₀ from r²SCAN was 0.3 eV too narrow in MgO and 0.9 in LiF."], "values": {"band_gap_by_G₀W₀_plus_r²SCAN's_shift_by_spin–orbit_coupling_in_eV": 9.86, "least_direct_gap_by_G₀W₀_plus_r²SCAN's_shift_by_spin–orbit_coupling_in_eV": 9.95, "excess_of_the_least_direct_gap_over_the_band_gap_by_G₀W₀_plus_r²SCAN's_shift_by_spin–orbit_coupling_in_eV": 0.08}, "structure": {"cell": {"a": 5.636}, "sites": [["Rb", "4a", 0, 0, 0], ["F", "4b", 0.5, 0.5, 0.5]], "relaxed_in": "r²SCAN", "starting_structure": "a measured one from the Crystallography Open Database"}, "notes_on_the_results": {"notes": ["Band gap in G₀W₀, with spin–orbit coupling: 9.86 eV, indirect, from X to Γ. The least direct gap is 9.95 eV, at Γ. Without the coupling the band gap is 9.87 eV. The steps and the error that follow are of that gap.", "In r²SCAN, G₀W₀'s two edge states lie 6.37 eV apart. With bare exact exchange in place of r²SCAN's exchange and correlation they would lie 17.0 eV apart, so screening takes back 7.2 eV. The quasiparticles' weights Z are 0.80 at the top and 0.90 at the bottom.", "Convergence: 128 k-points, with the screening and the empty bands cut off at 100 eV, give an unconverged 9.12 eV. Extrapolating the mesh, from 64 and 128 points, changes that by −0.01 eV. Extrapolating the basis, by runs with harder PAW files and cutoffs of up to 600 eV on a coarser mesh, changes it by +0.76 eV. The numerical error is about ±0.08 eV, mostly from the basis."], "on_the_method": {"caveats": ["The numerical error is about ±0.08 eV, mostly from the basis."], "uncertainty_of_the_calculation": {"band gap": "0.08 eV"}}}, "run_times": {"this_calculation": ["G₀W₀@r²SCAN quasiparticle energies with their ground state, 6 runs (2 atoms): from 1 s (2×2×2 k-mesh, 110 bands, 100 eV screening cutoff) to 2.5 min (2×2×2 k-mesh, 1,502 bands, 600 eV screening cutoff) on 4 vCPUs (Intel Xeon), summing to 3.4 min.", "r²SCAN single point with band energies (2 atoms, 6×6×6 k-mesh, bands at 9 k-points): 1 s on 4 vCPUs (Intel Xeon).", "r²SCAN+SOC single point with band energies (2 atoms, 6×6×6 k-mesh, with a search for the band edges over many further k-points): 5 s on 4 vCPUs (Intel Xeon).", "Together these used 14 vCPU-minutes."]}}